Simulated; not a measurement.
{"formula": "La4Ir2Pd", "space_group": "C2/m", "property": "orbital make-up of the electronic states", "method": {"name": "r²SCAN, with Löwdin's projections of the states", "program": "our DFT code", "known_error": "In our tests on 61 crystals, our DFT code and VASP agreed within 0.05 eV on a centre and 1 point on a share nine times in ten, but another choice of orbitals often changes a share by 10 to 60% of itself, and typically moves a centre by 0.1 eV, or by 0.3 for an early metal's d and 0.7 for a metal's p."}, "notes": ["Our DFT code projects the states on free atoms' orbitals, made orthogonal by Löwdin's method, and our own script averages over energy, so counts and shares are approximate.", "A shell's centre is the mean energy of the middle 80% of its filled states, over all its element's atoms, and its marks are the means around their 10% and 90% points. Its count includes its share of the bonds, so a formally empty shell has one too.", "Energies are from the Fermi level, and states are counted down to −12 eV, or −17 for La 5d. A shell may have gaps between its marks, so its centre is a mean and needn't be a level. Weight in a distant band can pull a mark far out, and the centre too.", "Densities of states are of both spins, and are converged to about 5%, except beside narrow peaks and in dips. Those at the Fermi level are averaged over about 0.1 eV, so beside a steep edge they take in its tail.", "The rest of the states lies in shells that aren't named, such as most elements' outer s, or in no orbital, as between the atoms. Most metals' empty p shells aren't projected on, so their neighbours' counts and shares take in part of that weight.", "The d shell of La is wide enough to take in part of the neighbours' states, so its weight in the filled states and at the Fermi level can be too high.", "The f shell of La is empty in the free atom, so its count is mixed in from other states, and its weight in the filled states and at the Fermi level depends much on the projection.", "These states are calculated without spin–orbit coupling, which would split Ir 5d."], "values": {"filled_shells": {"La 5d": {"electrons_per_atom": 2.1, "centre_eV": -2.31, "lower_mark_eV": -3.8, "upper_mark_eV": -0.3}, "La 4f": {"electrons_per_atom": 0.2, "centre_eV": -2.39, "lower_mark_eV": -3.5, "upper_mark_eV": -0.4}, "Ir 5d": {"electrons_per_atom": 8.0, "centre_eV": -2.73, "lower_mark_eV": -3.6, "upper_mark_eV": -2.0}, "Pd 4d": {"electrons_per_atom": 9.3, "centre_eV": -3.37, "lower_mark_eV": -4.1, "upper_mark_eV": -2.3}}, "states_at_the_fermi_level_per_eV_per_atom": 0.81, "mean_states_per_eV_per_atom_in_ranges_from_the_fermi_level": {"−1.5 to 0 eV": 0.51, "−0.3 to 0 eV": 0.65, "0 to 0.3 eV": 0.87, "0 to 1.5 eV": 1.14}, "shares_at_the_fermi_level_percent": {"La 5d": 61, "Ir 5d": 6, "La 4f": 6, "Pd 4d": 2, "the rest": 25}, "states_at_the_fermi_level_per_eV_per_atom_of_its_element": {"La 5d": 0.87, "La 4f": 0.082, "Ir 5d": 0.17, "Pd 4d": 0.12}}, "structure": {"cell": {"a": 14.674, "b": 4.378, "c": 7.429, "beta": 120.14}, "sites": [["La", "4i", 0.1431, 0, 0.7962], ["La", "4i", 0.3727, 0, 0.6886], ["Ir", "4i", 0.2331, 0, 0.2344], ["Pd", "2a", 0, 0, 0]], "relaxed_in": "r²SCAN", "starting_structure": "a calculated one from the Alexandria database"}, "ground_state": {"method": "r²SCAN", "program": "our DFT code", "energy_above_hull_meV_per_atom": 20, "magnetic_order": "none"}, "notes_on_the_results": {"notes": ["Within 1.5 eV of the Fermi level the density of states, per eV and atom and averaged over about 0.1 eV, is highest (1.76) at +0.90 eV. Within 1.5 eV of the Fermi level it is lowest (0.30) at −0.65 eV."]}, "run_times": {"this_property": ["Our DFT code, r²SCAN single point with density of states (7 atoms, 486 k-points, 2,560-point k-mesh for the density of states): 58 s on 16 vCPUs (AMD EPYC)."]}}